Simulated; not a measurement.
{"formula": "Cu2HfTe3", "space_group": "C2/m", "property": "Seebeck coefficient against doping and temperature", "of": {"carriers": "electrons"}, "method": {"name": "Boltzmann equation at a constant relaxation time, on r²SCAN's bands with spin–orbit coupling", "program": "The DFT code and BoltzTraP2 26.3.1", "known_error": "In our tests on six undoped semimetals at 300 K, it had the wrong sign in four, and missed the measured coefficients by 9 to 177 μV/K. In later tests with the DFT code on ScAs and WSi₂, whose bands overlap by over 1 eV, it had the right signs, and missed their small coefficients by up to 7 μV/K. In our tests on 18 doped crystals with gaps under 1 eV in r²SCAN, it missed 76 measured coefficients by 24 μV/K in the median, and nine in ten by under 100. Our checks add no k-points between the lines that a note describes, so a value can occasionally be off by several times what they show, above all where many bands cross near an edge, as in a supercell."}, "notes": ["Each mass is that of one parabolic band with as many electrons and the same conductivity or Seebeck coefficient. Those are of the electrons alone, and count the undoped crystal's own among them.", "The values without an axis are for grains of all orientations side by side. In so low a symmetry the axes are the conductivity's principal ones, which are found anew at each doping and temperature.", "While one sign of carrier conducts, the coefficient depends on how the relaxation time changes with energy, and not on its length. The second set of values has scattering in proportion to the density of states, which in doped crystals missed measurements by more, nearly always falling short, and sometimes had the wrong sign.", "The highest power factor is sought among the dopings of 10¹⁷ to 10²¹ per cm³ that give the coefficient the carriers' own sign, and leave the Fermi level within 0.5 eV of the gap.", "Doping only moves the Fermi level in the static crystal's bands, which is crude at 10²¹ per cm³. Phonon drag and polarons are left out, and whether the crystal can be so doped or so heated isn't calculated.", "The remaining notes are on the crystal's structure and ground state.", "The ground state's two gaps alone don't show whether spin–orbit coupling has inverted the bands.", "r²SCAN puts Cu's and Ag's filled d levels too high, so such a compound's gap is typically 0.6 to 1.1 eV too narrow, and can close."], "caution": "Some of these results are doubtful; see the notes after them.", "values": {"net_doping_per_cm3": [1e+18, 1e+19, 1e+20, 1e+21], "seebeck_coefficient_microvolt_per_K": {"300 K": [-3, -272, -142, -19], "600 K": [6, -57, -186, -47], "900 K": [-10, -30, -154, -74]}, "seebeck_coefficient_with_scattering_by_density_of_states_microvolt_per_K": {"300 K": [196, -94, -118, 16], "600 K": [108, 88, -114, -1], "900 K": [62, 55, -39, -18]}, "seebeck_coefficient_by_axis_microvolt_per_K": {"best conducting": {"300 K": [-21, -275, -142, -15], "600 K": [-11, -74, -190, -39], "900 K": [-32, -52, -163, -64]}, "second": {"300 K": [-22, -290, -146, -27], "600 K": [0, -69, -184, -60], "900 K": [6, -17, -148, -90]}, "third": {"300 K": [121, -208, -136, -46], "600 K": [116, 73, -156, -98], "900 K": [101, 85, -85, -139]}}, "conductivity_over_relaxation_time_1e18_per_ohm_m_s": {"300 K": [0.24, 0.46, 4.4, 35], "600 K": [1.7, 1.7, 4.6, 34], "900 K": [3.9, 3.9, 5.5, 33]}, "conductivity_over_relaxation_time_by_axis_1e18_per_ohm_m_s": {"best conducting": {"300 K": [0.54, 1.1, 10, 85], "600 K": [3.7, 3.8, 11, 81], "900 K": [8.4, 8.5, 13, 75]}, "second": {"300 K": [0.099, 0.21, 2.1, 12], "600 K": [0.72, 0.73, 2.1, 14], "900 K": [1.8, 1.8, 2.5, 14]}, "third": {"300 K": [0.09, 0.11, 0.94, 6.8], "600 K": [0.62, 0.56, 0.96, 7.7], "900 K": [1.4, 1.4, 1.4, 8.5]}}, "undoped_seebeck_coefficient_microvolt_per_K": {"300 K": 66, "600 K": 13, "900 K": -7}, "undoped_seebeck_coefficient_with_scattering_by_density_of_states_microvolt_per_K": {"300 K": 208, "600 K": 109, "900 K": 62}, "undoped_seebeck_coefficient_by_axis_microvolt_per_K": {"best conducting": {"300 K": 51, "600 K": -4, "900 K": -29}, "second": {"300 K": 153, "600 K": 9, "900 K": 8}, "third": {"300 K": 63, "600 K": 120, "900 K": 103}}, "undoped_conductivity_over_relaxation_time_1e18_per_ohm_m_s": {"300 K": 0.26, "600 K": 1.7, "900 K": 3.9}, "undoped_conductivity_over_relaxation_time_by_axis_1e18_per_ohm_m_s": {"best conducting": {"300 K": 0.56, "600 K": 3.7, "900 K": 8.4}, "second": {"300 K": 0.11, "600 K": 0.73, "900 K": 1.8}, "third": {"300 K": 0.099, "600 K": 0.63, "900 K": 1.4}}, "undoped_carriers_of_each_sign_per_cm3": {"300 K": 2e+18, "600 K": 1.5e+19, "900 K": 4e+19}, "fermi_level_above_the_conduction_band_bottom_eV": {"300 K": [-0.08, -0.04, 0.04, 0.32], "600 K": [-0.1, -0.08, 0.02, 0.3], "900 K": [-0.11, -0.1, -0.02, 0.28]}, "conductivity_mass_in_electron_masses": {"300 K": [0.69, 0.68, 0.64, 0.81], "600 K": [0.65, 0.65, 0.64, 0.82], "900 K": [0.67, 0.67, 0.68, 0.87]}, "seebeck_mass_in_electron_masses": {"300 K": [1.3, 1.3, 1.2, 0.62], "600 K": [1.1, 1.1, 1.1, 0.78], "900 K": [1.0, 1.0, 0.99, 0.86]}, "highest_power_factor_over_relaxation_time_1e10_W_per_m_K2_s": {"300 K": 8.8, "600 K": 19, "900 K": 25}, "doping_at_that_power_factor_per_cm3": {"300 K": 1e+20, "600 K": 2e+20, "900 K": 3e+20}, "seebeck_coefficient_at_that_power_factor_microvolt_per_K": {"300 K": -139, "600 K": -146, "900 K": -135}, "gap_of_these_bands_eV": 0.11}, "structure": {"cell": {"a": 20.421, "b": 4.079, "c": 7.314, "beta": 98.89}, "sites": [["Cu", "4i", 0.0487, 0, 0.1492], ["Cu", "4i", 0.2859, 0, 0.5752], ["Hf", "4i", 0.3535, 0, 0.9469], ["Te", "4i", 0.0807, 0, 0.8226], ["Te", "4i", 0.2496, 0, 0.2176], ["Te", "4i", 0.4152, 0, 0.6389]], "relaxed_in": "r²SCAN", "starting_structure": "a measured one from the Crystallography Open Database"}, "ground_state": {"method": "r²SCAN", "program": "dft", "energy_above_hull_meV_per_atom": 0, "magnetic_order": "none"}, "notes_on_the_results": {"notes": ["The undoped crystal's own electrons and holes change the coefficient by 10 μV/K or more up to 10¹⁹ per cm³ at 300 K, up to 10²⁰ at 600 K and up to 10²⁰ at 900 K, and the second set's often at heavier doping and lower temperature too. Those values, of which some even have their sign reversed, hang on the gap, and on giving electrons and holes the same relaxation time. r²SCAN usually makes a gap too narrow. HSE06 gives these bands a gap of 0.41 eV.", "The bands have a gap of 0.11 eV, against a gap of 0.21 eV without spin–orbit coupling. A narrow gap or an overlap can change much with the method, and these results with it.", "Within 0.3 eV of their bottom, the conduction bands have minima at the zone-boundary point k = (0, 0, 0.5) (one valley). Here k is in the reciprocal axes of the conventional cell. Valleys with a barrier of under 15 meV between them count as one. Where two bands cross, the interpolation can make the crossing look like a valley.", "The sums count the calculated bands' states within 1.2 eV of the band edges, with BoltzTraP2's limit on the Fermi function's argument (fd._FD_XMAX) set to 60. For the second set, our script finds the mean squared velocity at each energy in bins of 0.005 meV, on up to eight randomly shifted k-meshes.", "BoltzTraP2 interpolated the bands from 449 k-points that symmetry leaves distinct, and misses further points near the edges by about 1 meV. The crystal's lattice planes lie up to 10.1 Å apart, so each k-point near a band edge was put on a line of 12 across the zone, at right angles to those planes. As a check, the sums were repeated with lines of half as many, and with a Fourier series that is smoother from one line to the next, and on a coarser mesh of the interpolated bands, each time with other random shifts. That changes the given tables of Seebeck coefficients and conductivities by 2% or less, with a coefficient's size taken as at least 86 μV/K and at most 500.", "The undoped values hang on the gap, and the coefficient above all on the assumption that electrons and holes have the same relaxation time. At 900 K the two sets disagree even in its sign, so the bands alone don't settle it."]}, "run_times": {"this_property": ["r²SCAN+SOC single point with band energies, 4 runs (12 atoms, 80 k-points): from 34 s (bands at 40 k-points) to 67 s (bands at 96 k-points) on 16 vCPUs (AMD EPYC), summing to 3.8 min.", "r²SCAN+SOC single point with band energies (12 atoms, 80 k-points, bands at 165 k-points): 94 s on 16 vCPUs (Intel Xeon).", "BoltzTraP2, band interpolation and Boltzmann transport, 4 runs (12 atoms, 10 bands): from 16 s to 30 s (both of those: 449 irreducible k-points) on 4 vCPUs (AMD EPYC), summing to 91 s.", "BoltzTraP2, band interpolation and search for valleys (12 atoms, 10 bands, 290 irreducible k-points): 4 s on 4 vCPUs (AMD EPYC).", "Together these used 92 vCPU-minutes."]}}